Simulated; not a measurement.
{"formula": "La8NTe3S3", "space_group": "R-3m", "property": "magnetic moments under pressure", "method": {"name": "r²SCAN+rVV10, from cells of slightly less and more volume with the shape and atoms relaxed, at 0 K", "program": "dft", "known_error": "In our tests of r²SCAN on three strongly magnetic metals, the net moment's fall with pressure was within 12% of the measured one in two of them, but three times too small in YFe₂, and in 29 crystals whose d ln m/d ln V was 1 or more, another meta-GGA found no magnetic order in half, and typically differed by a factor of two in the rest."}, "notes": ["The values leave out spin–orbit coupling."], "caution": "The crystal's structure or ground state is in some doubt; see the notes after the results.", "values": {"log_moment_slope_with_log_volume": 0.64, "hydrostatic_bulk_modulus_GPa": 63.1}, "structure": {"cell": {"a": 8.444, "c": 21.967}, "sites": [["La", "6c", 0, 0, 0.2633], ["La", "18h", 0.1509, 0.8491, 0.0652], ["N", "3a", 0, 0, 0], ["Te", "9d", 0.5, 0, 0.5], ["S", "9e", 0.5, 0, 0]], "relaxed_in": "r²SCAN+rVV10", "starting_structure": "a calculated one from the Alexandria database"}, "ground_state": {"method": "r²SCAN+rVV10", "program": "dft", "energy_above_hull_meV_per_atom": 78, "magnetic_order": "ferromagnetic", "kind_of_order_is_decided_in_this_method": false}, "notes_on_the_results": {"notes": ["With 2% less and more volume (steps of 0.02 in ln V), and the shape and atoms relaxed, in the same magnetic order, the pressure changes by +1.32 and −1.20 GPa, which is a bulk modulus of 63.1 GPa. Each 1% of volume changes a by 0.34% and c by 0.32%.", "The integral of the spin density's size, which is 0.06 μB per atom, changes by −1.19% when squeezed and by +1.38% when stretched, so d ln m/d ln V is 0.64. The net moment changes by −0.010 and +0.013 μB per formula unit.", "The remaining notes are on the crystal's structure and ground state.", "The magnetic order is undecided, since a rougher run with opposed spins, which are slight within the atomic spheres, ended near or below parallel spins and wasn't followed up. DFT often gives a metal weak moments that the real one lacks, so this one's may not be real."]}, "run_times": {"this_property": ["r²SCAN+rVV10 relaxation in a fixed cell, 5 runs (15 atoms, 6×6×6 k-mesh, spin-polarised): from 23 s (1 step) to 3.0 min (4 steps) on 16 vCPUs, summing to 6.6 min."]}}